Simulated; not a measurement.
{"material": "amorphous SiO₂/largely crystalline HfO₂ with an oxide layer of 75% Mo and 25% V", "family": "dipole layers between amorphous silica and largely crystalline hafnia", "design": {"dopant": "V", "codopant": "Mo", "share": 75}, "added_cations_1e14_per_cm2": {"Mo": 5.44, "V": 1.81}, "method": "Learned potentials made this structure. NEP89 quenched the two films, and PET-MAD relaxed them, and then, with every mass set to 25 u, melted the middle of the stack at 5000 K, held it at 3200 K for 4.5 ps, cooled it to 1400 K in 9 ps and then to 100 K, and relaxed it. r²SCAN at 500 eV (PAW, Γ point, dipole correction) then relaxed it for up to 12 steps, towards 0.12 eV/Å. Atoms tagged 0 stayed where the potentials put them, and those tagged 2 moved as one body. The undoped stacks' and crystalline oxides' values were calculated beforehand in the DFT code, with the same PAW files. A threshold shift is the vacuum step of a blank, which is the same stack with a layer of HfO₂, less this stack's.", "check_against_measurements": "This method missed its check: for six elements, differences between mean shifts were 0.32 V off, where 0.25 was allowed and predicting no change gives 0.44. That supports a large change's direction, and not its size. The other quantities are unchecked. No measured shift was compared for Mo. No measured shift was compared for V.", "limits": "There is no silicon channel, gate metal or fixed charge, and the layer was put at the interface by hand. The potentials have no explicit long-range electrostatics. PET-MAD's energies favour large dipoles more than r²SCAN's do, so it probably exaggerates differences between layers. The slab's free faces can set its gap. The melt's height is fixed by an assumed volume for each oxide, which the added thickness mostly repeats.", "note": "This is one small glass. Its step scatters from glass to glass by 0.6 to 1.2 V, depending on the layer, so only the mean of many is a prediction. A state's shares are as the DFT code divides it among the atoms, and another division would give other shares.", "zero_of_the_shifts": "The blank only adds HfO₂ to HfO₂, which should shift nothing, yet its vacuum step lies 0.26 ± 0.05 V from that of the stack with no layer, for an unknown cause. So the zero of these shifts is unsure by about that much, and those from the blank were mostly more negative than the measured ones. This layer's mean shift is negative from the blank and positive from the stack with no layer, so the calculation doesn't show which way it moves a threshold.", "threshold_shift_of_all_cells_V": {"mean": -0.216, "standard_error": 0.086, "cells": 121, "mean_from_the_stack_with_no_layer": 0.033}, "r2SCAN": {"vacuum_step_hafnia_less_silica_eV": -1.16, "slab_gap_eV": 1.585, "highest_filled_state_shares": {"Si": 0.02, "O": 0.95, "Hf": 0.03, "Mo": 0.0, "V": 0.0}, "lowest_empty_state_shares": {"Si": 0.0, "O": 0.31, "Hf": 0.01, "Mo": 0.28, "V": 0.4}, "threshold_shift_V": -0.672, "largest_force_left_eV_per_angstrom": 0.955, "dopants": {"Mo": {"effective_coordination_number": 4.05, "oxygen_bond_angstrom": 1.792, "share_of_its_oxygens_on_Si": 0.08, "share_of_its_oxygens_on_Hf": 0.42}, "V": {"effective_coordination_number": 4.08, "oxygen_bond_angstrom": 1.751, "share_of_its_oxygens_on_Si": 0.33, "share_of_its_oxygens_on_Hf": 0.33}}, "Si_O_Si_bridges": 43, "oxygens_on_one_Si": 10, "O_O_bonds": 0}, "structure_from_the_learned_potentials": {"cell_angstrom": [10.5, 10.5, 31.0], "elements": "Si O O O O Si O Si O O O O O O O O Si O O O O Si Si O Si Si Si Si O O O O O O O O O Si O O O Si Si O O O Si O Si Si Si Si O O Si O O O O O O O Si Si O O Si Si O Si O O Hf O O O Hf O O Hf O Hf Hf Hf O O O Hf Hf Hf O O O O O O O O O O O Hf O Hf Hf O O O Hf Hf O Hf O Hf O O O O O Hf Hf O O O O O Hf O O O O Hf Hf O Hf O O O O O O O Hf Hf O O O O O O O O Mo O Mo O Mo O V Mo O O V O Mo Mo O O O O O O O O O", "tags": "1111100110011010000000000111011101111111110010011001101101101011000000012121111111212112121212121221222211211111112122222122211122122111222212221111111111111111111111111111111", "positions_angstrom": [[9.492, 9.18, 13.93], [7.273, 4.486, 12.124], [6.956, 9.906, 12.512], [0.746, 7.098, 11.891], [4.009, 0.198, 10.457], [8.188, 0.898, 6.944], [1.486, 5.811, 5.295], [2.606, 0.361, 11.273], [9.396, 5.498, 11.048], [5.612, 6.841, 7.291], [10.018, 4.666, 8.554], [8.268, 3.353, 9.959], [0.526, 6.423, 15.864], [2.063, 1.444, 7.915], [8.472, 8.764, 10.655], [3.98, 1.221, 5.966], [5.26, 0.381, 6.537], [0.76, 6.857, 7.61], [5.217, 0.581, 8.137], [10.128, 4.132, 6.048], [8.543, 2.496, 7.27], [6.962, 6.324, 8.09], [1.515, 7.2, 6.204], [6.756, 0.891, 6.132], [4.861, 9.972, 9.245], [0.502, 5.576, 11.316], [9.245, 2.12, 10.33], [7.998, 0.646, 12.397], [9.312, 0.175, 5.969], [2.218, 1.826, 11.92], [2.009, 6.594, 18.261], [10.146, 2.481, 11.604], [3.102, 7.544, 6.418], [8.697, 8.029, 13.122], [8.889, 9.37, 15.391], [0.563, 8.737, 14.049], [6.226, 9.415, 9.846], [0.252, 2.45, 17.692], [1.464, 10.49, 10.186], [10.256, 1.682, 9.158], [6.956, 5.57, 9.605], [7.582, 3.573, 13.431], [1.259, 4.335, 6.008], [4.125, 8.691, 8.552], [1.396, 5.623, 9.952], [7.865, 5.227, 7.224], [2.407, 1.551, 6.284], [1.684, 2.653, 18.383], [9.897, 2.888, 15.02], [0.943, 5.465, 8.431], [9.067, 4.085, 7.303], [7.71, 9.146, 9.258], [7.42, 2.004, 13.02], [0.387, 9.993, 7.834], [7.601, 8.471, 12.015], [2.767, 8.371, 16.002], [1.448, 0.438, 5.588], [8.286, 0.921, 10.823], [6.435, 7.355, 11.963], [7.754, 7.709, 8.522], [2.467, 9.692, 12.394], [8.077, 10.421, 8.289], [7.959, 4.797, 10.662], [0.974, 2.774, 12.472], [0.643, 8.482, 5.651], [5.111, 9.277, 6.212], [0.287, 9.986, 6.21], [4.492, 8.036, 7.096], [2.027, 2.975, 5.551], [0.948, 0.635, 8.835], [1.867, 4.512, 7.511], [3.742, 7.523, 11.25], [8.524, 9.822, 24.167], [6.046, 6.319, 21.779], [4.643, 9.815, 25.653], [7.693, 6.253, 15.358], [9.981, 1.109, 21.537], [6.049, 9.868, 21.796], [0.981, 9.791, 22.144], [2.268, 6.358, 20.319], [6.215, 8.072, 19.957], [4.901, 8.061, 21.546], [0.689, 1.061, 25.264], [8.93, 0.177, 16.8], [7.408, 1.073, 23.884], [0.838, 6.362, 21.823], [0.833, 2.667, 21.545], [5.94, 1.068, 25.277], [7.844, 3.085, 19.888], [3.281, 6.306, 24.173], [3.504, 9.8, 22.094], [1.834, 9.808, 25.691], [8.796, 6.342, 22.056], [4.643, 6.31, 25.655], [5.808, 0.414, 19.424], [1.835, 6.306, 25.692], [9.456, 2.602, 18.661], [7.088, 6.322, 25.705], [1.838, 2.807, 25.691], [7.696, 6.469, 18.191], [4.693, 4.566, 23.69], [0.691, 8.059, 25.268], [4.689, 1.063, 23.692], [0.69, 4.559, 25.267], [2.326, 3.002, 20.189], [5.355, 5.786, 16.737], [4.646, 2.818, 25.646], [3.627, 4.622, 20.073], [7.502, 6.367, 20.29], [10.125, 7.996, 21.641], [3.195, 0.9, 20.249], [4.832, 1.044, 21.532], [3.64, 2.81, 22.004], [10.238, 4.578, 21.57], [9.936, 1.073, 23.68], [8.832, 2.897, 21.928], [9.94, 8.067, 23.684], [4.693, 8.058, 23.695], [9.893, 9.822, 25.638], [5.94, 4.568, 25.279], [8.526, 6.322, 24.173], [4.374, 10.391, 14.753], [7.411, 8.07, 23.887], [7.089, 2.82, 25.699], [7.086, 9.82, 25.696], [8.793, 8.058, 20.164], [5.055, 4.481, 21.472], [8.924, 4.782, 20.089], [2.162, 1.058, 23.876], [9.894, 6.317, 25.646], [6.435, 4.635, 19.968], [8.524, 2.823, 24.168], [3.279, 9.809, 24.174], [8.883, 9.782, 22.04], [7.55, 9.666, 20.385], [7.758, 9.735, 18.248], [9.938, 4.57, 23.684], [2.166, 8.057, 23.883], [7.411, 4.575, 23.889], [2.162, 4.558, 23.878], [6.086, 2.57, 21.198], [9.896, 2.818, 25.64], [5.942, 8.066, 25.282], [3.279, 2.81, 24.169], [8.356, 1.035, 20.296], [3.415, 8.38, 20.13], [3.537, 6.41, 21.966], [7.08, 3.375, 17.72], [4.565, 5.287, 12.567], [1.143, 4.674, 20.105], [4.697, 2.729, 16.573], [8.723, 1.836, 15.553], [4.442, 8.962, 15.615], [1.068, 8.246, 20.164], [6.342, 2.728, 16.29], [6.671, 0.869, 16.69], [6.772, 6.739, 16.693], [0.097, 3.431, 16.369], [5.987, 10.212, 17.905], [1.282, 7.51, 16.902], [9.368, 0.094, 13.111], [0.181, 0.905, 17.131], [1.707, 8.16, 12.861], [0.11, 8.658, 17.439], [4.685, 6.956, 12.557], [2.069, 9.791, 20.684], [9.04, 3.906, 14.058], [2.777, 7.184, 13.609], [5.039, 7.769, 14.361], [1.155, 4.393, 12.234], [0.625, 2.415, 14.016], [0.771, 0.364, 19.975], [6.161, 8.607, 16.552], [4.384, 9.921, 17.418], [6.517, 3.675, 14.693]]}, "structure_after_r2SCAN": {"cell_angstrom": [10.5, 10.5, 31.0], "elements": "Si O O O O Si O Si O O O O O O O O Si O O O O Si Si O Si Si Si Si O O O O O O O O O Si O O O Si Si O O O Si O Si Si Si Si O O Si O O O O O O O Si Si O O Si Si O Si O O Hf O O O Hf O O Hf O Hf Hf Hf O O O Hf Hf Hf O O O O O O O O O O O Hf O Hf Hf O O O Hf Hf O Hf O Hf O O O O O Hf Hf O O O O O Hf O O O O Hf Hf O Hf O O O O O O O Hf Hf O O O O O O O O Mo O Mo O Mo O V Mo O O V O Mo Mo O O O O O O O O O", "tags": "1111100110011010000000000111011101111111110010011001101101101011000000012121111111212112121212121221222211211111112122222122211122122111222212221111111111111111111111111111111", "positions_angstrom": [[9.673, 9.374, 14.015], [7.415, 4.616, 12.207], [7.089, 10.088, 12.581], [0.948, 7.149, 12.023], [4.048, 0.231, 10.429], [8.188, 0.898, 6.944], [1.486, 5.811, 5.295], [2.67, 0.449, 11.246], [9.502, 5.619, 11.063], [5.612, 6.841, 7.291], [10.018, 4.666, 8.554], [8.368, 3.441, 10.034], [1.262, 7.092, 16.17], [2.063, 1.444, 7.915], [8.51, 8.844, 10.656], [3.98, 1.221, 5.966], [5.26, 0.381, 6.537], [0.76, 6.857, 7.61], [5.217, 0.581, 8.137], [10.128, 4.132, 6.048], [8.543, 2.496, 7.27], [6.962, 6.324, 8.09], [1.515, 7.2, 6.204], [6.756, 0.891, 6.132], [4.861, 9.972, 9.245], [0.609, 5.703, 11.324], [9.354, 2.213, 10.386], [8.141, 0.828, 12.516], [9.312, 0.175, 5.969], [2.381, 1.955, 11.813], [2.926, 7.924, 18.224], [10.326, 2.589, 11.604], [3.102, 7.544, 6.418], [8.827, 8.261, 13.195], [9.283, 9.651, 15.534], [0.748, 8.888, 14.018], [6.23, 9.415, 9.85], [0.8, 3.413, 17.691], [1.498, 10.528, 10.2], [10.272, 1.697, 9.166], [7.019, 5.609, 9.635], [7.784, 3.756, 13.551], [1.259, 4.335, 6.008], [4.125, 8.691, 8.552], [1.418, 5.77, 9.917], [7.865, 5.227, 7.224], [2.407, 1.551, 6.284], [2.255, 3.848, 18.27], [10.296, 3.221, 14.988], [0.943, 5.465, 8.431], [9.067, 4.085, 7.303], [7.714, 9.148, 9.26], [7.61, 2.179, 13.185], [0.387, 9.993, 7.834], [7.726, 8.657, 12.08], [3.204, 9.362, 15.733], [1.448, 0.438, 5.588], [8.386, 1.053, 10.928], [6.545, 7.542, 12.057], [7.754, 7.709, 8.522], [2.602, 9.86, 12.448], [8.077, 10.421, 8.289], [8.052, 4.891, 10.716], [1.183, 2.918, 12.411], [0.643, 8.482, 5.651], [5.111, 9.277, 6.212], [0.287, 9.986, 6.21], [4.492, 8.036, 7.096], [2.027, 2.975, 5.551], [0.948, 0.635, 8.835], [1.867, 4.512, 7.511], [3.739, 7.638, 11.518], [9.301, 11.2, 24.096], [6.787, 7.81, 21.543], [5.42, 11.193, 25.582], [8.483, 6.822, 15.352], [10.663, 2.53, 21.48], [6.792, 11.192, 21.712], [1.77, 11.084, 22.165], [2.988, 7.72, 20.321], [6.748, 9.604, 19.544], [5.606, 9.463, 21.457], [1.466, 2.438, 25.193], [9.787, 0.601, 16.88], [8.186, 2.451, 23.813], [1.572, 7.708, 21.789], [1.552, 4.051, 21.431], [6.718, 2.446, 25.206], [8.477, 4.382, 19.743], [4.058, 7.684, 24.102], [4.26, 11.186, 22.018], [2.611, 11.186, 25.62], [9.54, 7.701, 21.974], [5.42, 7.688, 25.584], [6.174, 1.55, 19.394], [2.613, 7.683, 25.621], [10.219, 3.956, 18.754], [7.866, 7.7, 25.634], [2.616, 4.185, 25.62], [8.53, 7.703, 18.076], [5.47, 5.944, 23.619], [1.468, 9.437, 25.197], [5.466, 2.441, 23.621], [1.468, 5.936, 25.196], [2.969, 4.366, 20.006], [6.321, 6.393, 16.878], [5.423, 4.196, 25.576], [4.31, 5.972, 19.98], [8.271, 7.672, 20.135], [10.827, 9.34, 21.572], [3.792, 2.283, 20.238], [5.492, 2.432, 21.463], [4.373, 4.198, 21.921], [10.944, 5.929, 21.478], [10.713, 2.45, 23.609], [9.555, 4.268, 21.892], [10.718, 9.445, 23.614], [5.471, 9.436, 23.624], [10.671, 11.2, 25.567], [6.717, 5.946, 25.208], [9.304, 7.7, 24.102], [5.188, 11.06, 14.686], [8.188, 9.448, 23.816], [7.866, 4.197, 25.628], [7.863, 11.197, 25.626], [9.419, 9.429, 20.117], [5.742, 5.857, 21.358], [9.584, 6.126, 20.038], [2.94, 2.436, 23.805], [10.672, 7.694, 25.575], [7.105, 5.998, 19.857], [9.302, 4.2, 24.098], [4.056, 11.187, 24.103], [9.664, 11.156, 21.961], [8.28, 11.074, 20.342], [8.309, 11.023, 18.213], [10.715, 5.948, 23.613], [2.944, 9.435, 23.812], [8.188, 5.953, 23.818], [2.94, 5.936, 23.807], [6.766, 3.913, 21.077], [10.674, 4.196, 25.569], [6.719, 9.443, 25.211], [4.056, 4.188, 24.098], [8.98, 2.396, 20.28], [4.066, 9.699, 20.144], [4.311, 7.724, 21.909], [7.621, 3.981, 17.942], [4.784, 5.559, 12.985], [1.818, 6.065, 19.976], [4.921, 3.861, 17.164], [9.379, 2.009, 15.547], [5.044, 9.653, 15.56], [1.722, 9.592, 20.086], [6.485, 3.459, 16.656], [6.585, 1.69, 16.778], [7.568, 7.509, 16.594], [0.453, 4.054, 16.212], [6.37, 10.855, 18.224], [1.97, 8.466, 16.845], [9.535, 0.266, 13.162], [0.688, 1.823, 17.448], [1.935, 8.275, 12.912], [0.729, 9.601, 17.367], [4.837, 7.213, 12.784], [2.738, 11.148, 20.67], [9.297, 4.106, 14.024], [2.986, 7.458, 13.876], [5.312, 8.29, 14.367], [1.351, 4.522, 12.159], [0.984, 2.671, 13.992], [1.385, 1.681, 20.009], [6.733, 9.267, 16.358], [4.88, 10.386, 17.508], [6.8, 3.977, 14.848]]}, "run_times": ["melt and quench of 2 cells with the learned potential PET-MAD, 64 runs (175 atoms): 3,344 to 6,126 s each on 4 vCPUs (AMD EPYC, Intel Xeon).", "r²SCAN relaxation, 128 runs (175 atoms): 108 to 1,922 s each on 16 vCPUs (AMD EPYC, Intel Xeon).", "HSE06 single point, 3 runs (175 atoms): 608 to 1,364 s each on 16 vCPUs (AMD EPYC, Intel Xeon)."]}